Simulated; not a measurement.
{"material": "amorphous Si₃₅Ba₃₃Al₃₂ oxynitride with 24% N", "nominal_atomic_percent": {"Al": 13.63, "Ba": 14.05, "N": 13.78, "O": 43.63, "Si": 14.9}, "how_its_cells_were_made": "The learned potential PET-MAD-S 1.6 cooled 6 melts of about 101 atoms (starting temperature 3900 to 4400 K) at 87 to 96 K/ps, with its pressure corrected to DFT's, to 45% of their starting temperature, and then to 300 K in a few ps. VASP, in r²SCAN+rVV10 without spin, then relaxed each glass's atoms and volume at 0 K. Springs kept the hot anions from pairing. So fast a quench leaves more disorder than a real glass has, and the composition may really crystallise or unmix.", "cell": "Number 6 of 6. One cell's values scatter about the glass's.", "atoms_in_the_cell": {"Al": 13, "Ba": 14, "N": 13, "O": 44, "Si": 15}, "structure": {"method": "A learned potential's quench, last relaxed in r²SCAN+rVV10 by our DFT code.", "cubic_cell_side_angstrom": 11.533, "positions_angstrom": {"Al": [[2.26, 11.14, 7.35], [7.68, 6.87, 6.43], [8.13, 4.69, 8.3], [4.22, 9.97, 2.7], [10.22, 5.04, 6.39], [3.08, 8.86, 9.43], [8.55, 7.04, 1.01], [6.45, 9.3, 4.69], [9.22, 2.08, 7.3], [9.86, 1.84, 4.09], [3.59, 1.22, 11.38], [11.18, 2.92, 8.93], [11.18, 9.63, 7.01]], "Ba": [[11.26, 6.88, 9.29], [6.36, 7.01, 9.98], [0.56, 2.51, 1.28], [3.71, 2.79, 3.69], [0.39, 9.97, 3.78], [3.62, 4.86, 7.6], [0.82, 1.93, 5.83], [11.13, 11.15, 10.21], [0.8, 6.74, 1.47], [6.92, 3.81, 5.21], [4.43, 6.78, 4.06], [5.33, 10.91, 8.01], [7.54, 1.95, 10.36], [7.04, 0.07, 2.42]], "N": [[7.75, 10.54, 4.5], [9.95, 6.2, 0.1], [9.21, 1.18, 5.7], [4.77, 9.13, 9.96], [2.98, 9.52, 7.7], [2.95, 0.4, 5.84], [3.37, 2.72, 10.21], [0.64, 8.14, 6.66], [6.93, 6.21, 0.78], [3.76, 9.82, 0.98], [2.79, 6.86, 6.13], [8.89, 5.9, 5.31], [0.35, 5.39, 5.66]], "O": [[10.12, 9.37, 8.47], [5.64, 9.09, 3.12], [8.12, 10.79, 7.27], [4.97, 0.22, 10.97], [0.96, 9.61, 1.38], [5.14, 10.18, 5.61], [8.95, 7.3, 2.74], [8.22, 4.49, 10.06], [7.93, 8.12, 7.71], [8.32, 4.72, 2.95], [1.84, 9.46, 10.53], [6.55, 7.68, 5.37], [1.32, 3.87, 3.47], [2.2, 4.64, 0.46], [10.83, 4.21, 10.07], [10.47, 3.39, 7.24], [5.2, 4.76, 2.6], [8.67, 11.36, 0.04], [11.25, 1.04, 3.42], [10.1, 10.06, 5.74], [9.53, 5.69, 7.89], [1.43, 3.12, 8.15], [7.78, 3.03, 7.71], [4.51, 0.11, 3.47], [0.68, 1.91, 10.1], [2.12, 0.27, 0.26], [9.44, 3.49, 0.67], [2.67, 0.71, 8.69], [4.9, 4.62, 11.47], [6.48, 9.92, 0.39], [10.74, 5.51, 3.16], [9.86, 1.6, 8.89], [3.05, 9.75, 4.01], [8.7, 8.61, 0.13], [8.62, 2.18, 2.83], [4.58, 4.16, 5.53], [0.51, 11.1, 7.41], [3.68, 2.47, 1.12], [1.19, 7.34, 3.91], [6.86, 5.63, 7.51], [6.9, 3.38, 1.19], [10.47, 3.44, 4.59], [7.72, 9.91, 9.6], [2.43, 7.29, 8.8]], "Si": [[4.96, 10.08, 11.3], [9.19, 5.99, 3.63], [0.08, 4.57, 4.19], [7.97, 9.95, 11.24], [8.35, 3.49, 1.92], [8.76, 11.04, 5.68], [9.59, 4.73, 11.0], [8.51, 9.5, 8.21], [2.15, 10.15, 0.47], [1.19, 6.9, 5.47], [3.48, 3.77, 0.05], [6.0, 4.92, 1.2], [3.86, 10.93, 4.89], [2.31, 8.03, 7.25], [2.1, 2.12, 9.28]]}}, "density": {"method": "The volume that VASP's r²SCAN+rVV10 gave after the learned potential's quench.", "known_error": "It was 4% from the measured density (root mean square) in 45 oxide glasses and dense films.", "g_per_cm3": 3.88}, "thermal_conductivity": {"method": "Calculated by the harmonic theory of Allen and Feldman, in r²SCAN+rVV10 without spin, by our plane-wave PAW DFT code. That relaxed the cell's atoms again at its volume, to 0.003 eV/Å, and found its force constants by perturbation theory, at 500 eV and Γ. They were interpolated to 4×4×4 wavevectors, with the long-ranged forces of the Born charges. A mode's diffusivity sums its couplings to the others by the heat flux, and we gave that sum's delta function a Gaussian's standard deviation of 1.3 meV, which is four spacings of the lower half of the modes. The modes have Bose–Einstein statistics, and the structure is frozen at every temperature. Anharmonicity, the long free paths of sound waves, any electrons' heat and a film's interfaces are left out.", "known_error": "It usually reads low, and it failed its check on films. For about 55 bulk oxide glasses at room temperature, it gave a median 0.8 of the measured value, and 0.65 to 1.1 for eight in ten. About a quarter of those were measured as diffusivities, which we multiplied by our own heat capacities. For 19 oxide and nitride films the median was 0.8 too, but that range was 0.5 to 1.6, and it predicted the changes between one laboratory's films no better than assuming none. In–Zn and In–Ga–Zn oxides read 0.45 to 0.75, and no oxide of Hf or Zr could be checked. Other temperatures are nearly unchecked, and the cold values can be much lower still, as Si₃N₄'s was at 100 K.", "at_300_k_w_per_m_k": 0.633, "along_x_y_and_z_at_300_k_w_per_m_k": [0.557, 0.597, 0.743], "by_temperature_w_per_m_k": {"100 K": 0.321, "150 K": 0.44, "200 K": 0.525, "250 K": 0.587, "300 K": 0.633, "400 K": 0.693, "500 K": 0.729, "600 K": 0.751}}, "dielectric_response": {"method": "Perturbation theory in r²SCAN+rVV10 by our DFT code, on a shifted 2×2×2 mesh, with the ions' part from the harmonic modes at Γ. One soft mode can dominate that part in a cell.", "known_error": "These weren't themselves checked against measurements. In 356 oxide cells both constants were a median 2% above those of a method in VASP, whose static constant erred by about 25% against measured oxides. That one was 1.6 to 1.8 times too high for five of nine films with much La or Zr, and only 0.4 to 0.6 of the four highest measured constants, those of Nb₂O₅, SrTa₂O₆, LaLuO₃ and a bismuth borate.", "electronic_dielectric_constant": 3.06, "static_dielectric_constant": 10.3, "mean_born_charges_e": {"Al": 2.52, "Ba": 2.64, "N": -2.23, "O": -1.93, "Si": 2.97}}, "run_times": ["r²SCAN+rVV10 relaxation, perturbation theory with a field and Allen–Feldman sums in our DFT code (99 atoms): 501 s on 16 vCPUs (AMD EPYC)."]}